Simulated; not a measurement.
{"title": "Diffusion of Fe through NbSi₂, by Nb vacancies", "series": ["Fe in silicides, on a metal's site", "Guests in NbSi₂, on the Nb site"], "method": "Plane-wave PAW DFT in our DFT code, in a neutral periodic cell of the ideal crystal, of fixed size, at 0 K, with no zero-point energy or spin–orbit coupling. The learned potential PET-OMat-S 1.0 proposed starting structures, and gives none of the values. r²SCAN relaxed them with quicker settings: a 2×2×2 k-mesh, a smearing of 0.2 eV, coarser grids, larger cores for a host's late metals, and plane waves that fade out around 390 eV. r²SCAN's energies are single points at those structures, on a 5×5×5 mesh (interpolated from a coarser one) with that cutoff at 510 eV and a search for lower electronic and magnetic states, and are extrapolated from a smearing of 0.1 eV to none. PBEsol, RPBE and optB86b-vdW gave single points on the coarse mesh, with spin only where r²SCAN has moments and with those structures stretched to each one's own lattice, and take r²SCAN's correction for the mesh.", "search": "The potential found 19 forms and tried 110 paths between them. r²SCAN then made 25 relaxations, screened the saddles that could matter by single points, and made 14 climbing-image elastic bands, from bent starts. No saddle's vibrations were calculated. The search allows one vacancy, within 5.9 Å of the guest, and at most one host atom on a wrong site, so it leaves out clusters of vacancies. This is diffusion through the perfect lattice, while in a real film grain boundaries are often much faster.", "definitions": "The migration barrier is the highest saddle of the lowest path found on which the guest can travel without end, over the defect's lowest form. The pair has to travel as a whole, so the vacancy must also get round the guest, or leave it and come back. A binding energy is positive where the two attract. The activation energies are the highest saddle over the lone guest on its site, with and without the cost of making the vacancy, and hold at low temperature while few guests are paired. But where a vacancy costs less than the binding energy, most guests on these sites are paired in equilibrium, so the one with equilibrium vacancies counts from the pair, and equals the migration barrier. Clusters aren't allowed for. A guest that prefers another sort of site has to pay that difference too. A removed host atom goes to a reservoir at either of two limits. Each is where the host meets that pure element (body-centred cubic Nb; diamond-cubic Si) or, if that comes first, where the other element's vacancies cost nothing. Each method has its own limits, which are named as in r²SCAN. These are outer bounds, which ignore antisites, the host's other compounds and any that the guest would form. A relaxation volume is by how much the defect would swell the crystal at a fixed shape (which the bulk modulus also assumes), and directions are on the conventional cell's three axes.", "known_errors": "Against measurements, the main method's activation energies with equilibrium vacancies, taken at a pure element's chemical potential or midway between the two and not at these records' narrower limits, were 51% off on average (2.25 eV, and at worst 101% too high, for Mo in MoSi₂) for 10 cases in TiC, ZrC, NbC, NiAl, MoSi₂, TiSi₂, CoSi₂ and TiN, and 9 were too high. That misses our mark for the values. The other functionals erred alike. The cell's size and the search's limits explain a part. The rest, which wasn't tested, is probably that real samples are off stoichiometry, and diffuse by clusters of defects or along boundaries. So diffusion in a real film may be many decades faster. The barrier wasn't checked apart from the other terms. In tests, a final mesh 1.6 times as dense moved 9 barriers by 0.01 eV on average (0.4% of their size, and 0.03 eV at most), and 21 vacancies' formation energies by 0.03 eV on average (1.4% of their size, and 0.13 eV at most). Cells of twice the size moved 14 barriers by 0.09 eV on average (3.0% of their size, and 0.39 eV at most), and 12 vacancies' formation energies by 0.07 eV on average (2.3% of their size, and 0.29 eV at most). VASP in our DFT code's place moved 7 barriers by 0.01 eV on average (0.3% of their size, and 0.02 eV at most), and 4 vacancies' formation energies by 0.01 eV on average (0.3% of their size, and 0.02 eV at most). The search can miss a lower path or form. Of 53 routes that a test searched again, twice as hard and with other potentials, 4 ended with a saddle or a resting form over 0.1 eV lower, and 2 with one that much higher, by up to 23% of the barrier. Binding energies are less sure in proportion. The denser mesh moved 7 of them by 0.03 eV on average (9% of their size, and 0.06 eV at most), and the larger cells moved 10 by 0.04 eV (10%, and 0.14 eV at most).", "doubts": ["Some of these results are doubtful; see the notes after them."], "host": {"name": "NbSi₂", "structure": "CrSi₂ type", "space_group": "P6_222 (180)", "r²SCAN lattice constants, Å": [4.795, 4.795, 6.582], "r²SCAN bulk modulus, GPa": 185, "supercell": "162 sites, at least 13.16 Å from their images", "formation energy, eV per atom": {"r²SCAN": -0.53, "PBEsol": -0.66, "RPBE": -0.53, "optB86b-vdW": -0.53}, "r²SCAN mean Bader charges, e": {"Nb": 0.9, "Si": -0.45}, "r²SCAN chemical potentials, in eV from the pure elements'": {"Nb-rich": {"Nb": 0.0, "Si": -0.8}, "Si-rich": {"Nb": -1.6, "Si": 0.0}}}, "values": {"migration barrier, eV": {"r²SCAN": 4.77, "PBEsol": 4.9, "RPBE": 4.62, "optB86b-vdW": 4.7}, "vacancy's formation energy, eV": {"against pure Nb": {"r²SCAN": 3.97, "PBEsol": 3.84, "RPBE": 3.58, "optB86b-vdW": 3.65}, "Nb-rich": {"r²SCAN": 3.97, "PBEsol": 3.84, "RPBE": 3.58, "optB86b-vdW": 3.65}, "Si-rich": {"r²SCAN": 2.36, "PBEsol": 1.87, "RPBE": 2.0, "optB86b-vdW": 2.05}}, "activation energy with equilibrium vacancies, eV": {"Nb-rich": {"r²SCAN": 8.51, "PBEsol": 8.43, "RPBE": 7.91, "optB86b-vdW": 8.04}, "Si-rich": {"r²SCAN": 6.9, "PBEsol": 6.45, "RPBE": 6.33, "optB86b-vdW": 6.45}}, "binding energy of the lowest pair, eV": {"r²SCAN": 0.23, "PBEsol": 0.31, "RPBE": 0.28, "optB86b-vdW": 0.3}, "activation energy at a fixed concentration of vacancies, eV": {"r²SCAN": 4.54, "PBEsol": 4.59, "RPBE": 4.33, "optB86b-vdW": 4.39}, "r²SCAN binding energy of a pair 4.79 Å apart, partly with the quicker settings, eV": 0.01, "the path's highest hop that moves the guest": {"in which": "an atom of Si moves 2.78 Å and the guest moves 1.58 Å", "its top over the lowest pair, eV": {"r²SCAN": 4.3, "PBEsol": 4.63, "RPBE": 4.22, "optB86b-vdW": 4.27}}, "directions": "That barrier is for travel in all three dimensions.", "agreement": "r²SCAN, PBEsol, RPBE and optB86b-vdW put the migration barrier from 4.62 to 4.90 eV, a spread of 6% of r²SCAN's value."}, "rates": {"about": "Each is log₁₀ of a rate in s⁻¹, as ν exp(−E/kT) with that functional's energy. ν is 4.8 THz, the frequency in a sine-shaped well of the limiting hop's r²SCAN height, length and mass. That leaves out the entropy and the number of equivalent hops, which can add two or more decades, and an error of 0.1 eV is 0.75 decades at 400 °C.", "one pair's passages over the highest saddle": {"100 °C": {"r²SCAN": -51.8, "PBEsol": -53.5, "RPBE": -49.7, "optB86b-vdW": -50.7}, "400 °C": {"r²SCAN": -23.0, "PBEsol": -24.0, "RPBE": -21.9, "optB86b-vdW": -22.5}, "800 °C": {"r²SCAN": -9.7, "PBEsol": -10.3, "RPBE": -9.0, "optB86b-vdW": -9.4}}}, "the lowest form, in r²SCAN": {"form": "The guest is on a site of Nb, 0.06 Å from its centre. Empty site: Nb (3.2 Å from the guest).", "guest's nearest atoms' distances, Å": {"Si": [2.53, 2.53, 2.54, 2.55, 2.64, 2.66, 2.66, 2.71, 2.72, 2.93], "Nb": [3.2, 3.28, 3.29]}, "guest's Bader charge, e": 0.12, "guest's Bader volume, Å³": 12.2, "guest's moment, μB": 1.74, "relaxation volume, Å³": -12.5, "guest's moment in the other methods, μB": {"PBEsol": 0.0, "RPBE": 0.0, "optB86b-vdW": 0.0}, "atoms around the guest (x y z from it, Å)": "Si -1.23 0.58 -2.13; Si 1.17 -0.69 -2.14; Si 1.17 0.58 2.17; Si -1.22 -0.61 2.15; Si 2.33 1.25 0.01; Si -0.10 2.65 0.08; Si -2.29 1.35 0.11; Si 2.34 -1.36 0.03; Si -2.36 -1.35 0.00; Si -0.02 -2.92 0.01; Nb 1.18 2.02 -2.18; Nb 1.17 -2.12 2.21; Nb -1.22 -2.13 -2.18"}, "the highest saddle, in r²SCAN": {"on a hop in which": "an atom of Nb moves 3.27 Å", "guest's nearest atoms' distances, Å": {"Si": [2.42, 2.5, 2.52, 2.58, 2.59, 2.66, 2.69, 2.71, 2.88, 3.04], "Nb": [3.12]}, "guest's Bader charge, e": 0.18, "guest's Bader volume, Å³": 12.0, "guest's moment, μB": 2.07, "relaxation volume, Å³": -3.4, "guest's moment in the other methods, μB": {"PBEsol": 0.0, "RPBE": 0.95, "optB86b-vdW": 0.0}, "atoms around the guest (x y z from it, Å)": "Si -2.22 0.90 -0.34; Si 1.15 -0.51 -2.16; Si -1.34 -0.36 2.10; Si 2.30 -1.18 0.02; Si 1.16 0.75 2.19; Si 2.23 1.46 0.01; Si -1.10 0.74 -2.35; Si -0.08 -2.71 0.00; Si -2.52 -1.40 0.00; Si -0.20 3.03 0.01; Nb 1.09 -1.91 2.21; Nb -1.28 -1.95 -2.21; Nb 1.10 2.24 -2.19"}, "path": {"about": "Energies here are r²SCAN's with the quicker settings, over form A, which is the lowest with the final ones. These hops can be repeated without end, and each round advances the guest by 2.4 Å along [0 1 0] on average.", "forms": {"A": {"energy, eV": 0.0, "form": "The guest is on a site of Nb, 0.06 Å from its centre. Empty site: Nb (3.2 Å from the guest)."}, "B": {"energy, eV": 0.22, "form": "The guest is on a site of Nb, 0.07 Å from its centre. Empty site: Nb (4.9 Å from the guest)."}, "C": {"energy, eV": 3.25, "form": "The guest is on a site of Si, 0.61 Å from its centre. Empty or shared sites: Nb (2.2 Å from the guest), Nb (3.1 Å from the guest). An atom of Si (2.4 Å from the guest) lies off the sites, 2.39 Å from an atom of Si."}, "D": {"energy, eV": 3.0, "form": "The guest lies off the sites, 0.98 Å from the nearest. Empty or shared sites: Si (1.0 Å from the guest), Nb (2.1 Å from the guest), Nb (3.8 Å from the guest). An atom of Si lies off the sites, 2.28 Å from the guest."}}, "hops": [{"from": "A", "to": "B", "in which": "an atom of Nb moves 3.27 Å", "top, eV": 4.82}, {"from": "B", "to": "C", "in which": "the guest moves 2.3 Å and an atom of Si moves 2.05 Å", "top, eV": 3.48}, {"from": "C", "to": "D", "in which": "an atom of Si moves 2.78 Å and the guest moves 1.58 Å", "top, eV": 4.3}, {"from": "D", "to": "B", "in which": "the guest moves 2.13 Å and an atom of Si moves 1.31 Å", "top, eV": 3.26}, {"from": "B", "to": "A", "in which": "an atom of Nb moves 3.27 Å", "top, eV": 4.82}, {"from": "A", "to": "A", "in which": "the guest moves 3.22 Å", "top, eV": 2.52}]}, "notes_on_the_results": {"doubts": ["A host atom's hop limits the path, and atoms can take wrong sites well under its top. Cycles with two host atoms on wrong sites weren't tried, so the barrier is an upper bound."]}, "run_times": ["r²SCAN relaxation of the perfect supercell, in our DFT code (162 atoms): 75 s on 16 vCPUs (AMD EPYC).", "r²SCAN single points at the full cutoff, on the fine mesh with a search for lower electronic states, and on the coarse mesh, in our DFT code, 7 runs (161 to 162 atoms): 34 to 46 s each on one H100.", "single points in PBEsol, RPBE, optB86b-vdW, in our DFT code, 4 runs (161 to 162 atoms): 11 to 151 s each on one H100.", "relaxations of a reference crystal or molecule in each functional, in our DFT code, 8 runs (1 to 9 atoms): 6 to 70 s each on 8 vCPUs (AMD EPYC, AMD EPYC 9755).", "a search for forms and paths with the learned potential PET-OMat-S 1.0, which only proposes structures (161 atoms): 1,359 s on 8 vCPUs (AMD EPYC).", "a stretch of the search for the lowest path, which is many r²SCAN relaxations and elastic bands, in our DFT code (161 atoms): 1,632 s on one H100.", "a search for single sites' forms with the learned potential PET-OMat-S 1.0, which only proposes structures, 2 runs (161 to 162 atoms): 95 to 411 s each on 4 vCPUs (AMD EPYC).", "r²SCAN relaxations of one site, in our DFT code, 2 runs (161 to 162 atoms): 396 to 566 s each on 8 vCPUs (AMD EPYC, AMD EPYC 9755)."]}